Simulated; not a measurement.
{"formula": "Fe2RhCu", "space_group": "Cmmm", "property": "orbital make-up of the electronic states", "method": {"name": "r²SCAN, with Löwdin's projections of the states", "program": "our DFT code", "known_error": "In our tests on 61 crystals, our DFT code and VASP agreed within 0.05 eV on a centre and 1 point on a share nine times in ten, but another choice of orbitals often changes a share by 10 to 60% of itself, and typically moves a centre by 0.1 eV, or by 0.3 for an early metal's d and 0.7 for a metal's p."}, "notes": ["Our DFT code projects the states on free atoms' orbitals, made orthogonal by Löwdin's method, and our own script averages over energy, so counts and shares are approximate.", "A shell's centre is the mean energy of the middle 80% of its filled states, over all its element's atoms, and its marks are the means around their 10% and 90% points. Its count includes its share of the bonds, so a formally empty shell has one too.", "Energies are from the Fermi level, and states are counted down to −12 eV. A shell may have gaps between its marks, so its centre is a mean and needn't be a level. Weight in a distant band can pull a mark far out, and the centre too.", "Densities of states are of both spins, and are converged to about 5%, except beside narrow peaks and in dips. Those at the Fermi level are averaged over about 0.1 eV, so beside a steep edge they take in its tail.", "The rest of the states lies in shells that aren't named, such as most elements' outer s, or in no orbital, as between the atoms. Most metals' empty p shells aren't projected on, so their neighbours' counts and shares take in part of that weight.", "The remaining notes are on the crystal's structure and ground state.", "r²SCAN puts the magnetic metals Cr, Fe and Co too low in energy beside many of their compounds, so one that has been made can seem unstable, most of all where that element is among its competing phases.", "r²SCAN can give a metal moments that are too large, or that the real one lacks, and can choose the wrong order."], "caution": "The crystal's structure or ground state is in some doubt; see the notes after the results.", "values": {"filled_shells": {"Fe 3d": {"electrons_per_atom": 6.6, "centre_eV": -3.17, "lower_mark_eV": -5.1, "upper_mark_eV": -0.8}, "Rh 4d": {"electrons_per_atom": 8.4, "centre_eV": -2.96, "lower_mark_eV": -5.3, "upper_mark_eV": -1.1}, "Cu 3d": {"electrons_per_atom": 9.7, "centre_eV": -3.17, "lower_mark_eV": -4.6, "upper_mark_eV": -1.8}}, "states_at_the_fermi_level_per_eV_per_atom": 0.56, "mean_states_per_eV_per_atom_in_ranges_from_the_fermi_level": {"−1.5 to 0 eV": 0.92, "−0.3 to 0 eV": 0.55, "0 to 0.3 eV": 0.54, "0 to 1.5 eV": 0.78}, "shares_at_the_fermi_level_percent": {"Fe 3d": 60, "Rh 4d": 15, "Cu 3d": 5, "the rest": 20}, "states_at_the_fermi_level_per_eV_per_atom_of_its_element": {"Fe 3d": 0.68, "Rh 4d": 0.34, "Cu 3d": 0.1}}, "structure": {"cell": {"a": 5.207, "b": 7.065, "c": 2.758}, "sites": [["Fe", "4e", 0.25, 0.25, 0], ["Rh", "2c", 0.5, 0, 0.5], ["Cu", "2d", 0, 0, 0.5]], "relaxed_in": "r²SCAN", "starting_structure": "a calculated one from the Alexandria database"}, "ground_state": {"method": "r²SCAN", "program": "our DFT code", "energy_above_hull_meV_per_atom": 123, "magnetic_order": "ferromagnetic"}, "notes_on_the_results": {"notes": ["Within 1.5 eV of the Fermi level the density of states, per eV and atom and averaged over about 0.1 eV, is highest (1.51) at +1.45 eV. Within 1.5 eV of the Fermi level it is lowest (0.50) at +0.40 eV.", "The remaining notes are on the crystal's structure and ground state.", "The ground state leaves out spin–orbit coupling, which is strong on Rh, and can change or remove the moments, and with them the order and any gap."]}, "run_times": {"this_property": ["Our DFT code, r²SCAN single point with density of states (4 atoms, 1,053 k-points, 6,144-point k-mesh for the density of states, spin-polarised): 49 s on 16 vCPUs (Intel Xeon)."]}}